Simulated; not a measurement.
{"formula": "Cs2SnI2Cl2", "space_group": "I4/mmm", "property": "spin–orbit splittings at the band edges", "method": {"name": "r²SCAN with spin–orbit coupling", "program": "dft", "known_error": "In our tests on 11 semiconductors with no atom heavier than tellurium, r²SCAN's split-off energies were typically 5% under the measured ones (in Carrier and Wei, arXiv:cond-mat/0403409), while its gaps are usually too narrow, and its spin splittings have had only one test against measurement (Sakano et al., arXiv:1205.3005)."}, "notes": ["The bands, and so the gap, were made self-consistent with spin–orbit coupling, with no atom moved.", "The crystal has an inversion, which with time reversal keeps every level twofold, so no band's spins are split.", "Coordinates of k are in the reciprocal axes of the conventional cell.", "The remaining notes are on the crystal's structure and ground state.", "The gap of a halide in r²SCAN+rVV10 is typically 25 to 35% too narrow, by our tests.", "With spin–orbit coupling a gap in r²SCAN+rVV10 is usually too narrow, so it needn't be nearer the real one than the gap without."], "structure": {"cell": {"a": 5.555, "c": 18.804}, "sites": [["Cs", "4e", 0, 0, 0.3711], ["Sn", "2a", 0, 0, 0], ["I", "4e", 0, 0, 0.1681], ["Cl", "4c", 0, 0.5, 0]], "relaxed_in": "r²SCAN+rVV10", "starting_structure": "a calculated one from the Open Quantum Materials Database"}, "values": {"r²SCAN_gap_without_the_coupling_eV": 1.66, "r²SCAN_gap_with_the_coupling_eV": 1.49, "valence_top_at": "zone-boundary point k = (0.5, 0.5, 0)", "conduction_bottom_at": "zone-boundary point k = (0.5, 0.5, 0)", "valence_spin_splitting_meV": 0, "valence_spin_splitting_coefficient_α_eV_Å": 0, "conduction_spin_splitting_meV": 0, "conduction_spin_splitting_coefficient_α_eV_Å": 0}, "measured": ["Measured: optical gap 2.62 eV."], "ground_state": {"method": "r²SCAN+rVV10", "program": "dft", "energy_above_hull_meV_per_atom": 0, "magnetic_order": "none"}, "notes_on_the_results": {"notes": ["Without the coupling, neither edge is a threefold level that lies clear of the other bands, so no split-off energy is given."]}, "run_times": {"this_property": ["r²SCAN single point, 2 runs (7 atoms): 6 s (32 k-points) and 8 s (147 k-points) on 4 vCPUs (AMD EPYC).", "r²SCAN single point with band energies, 2 runs (7 atoms, 32 k-points): 9 s (bands at 16 k-points) and 11 s (bands at 51 k-points) on 4 vCPUs (AMD EPYC).", "r²SCAN+SOC single point with band energies (7 atoms, 32 k-points, with a search for the band edges over many further k-points): 9 s on 16 vCPUs (AMD EPYC).", "Together these used 4.7 vCPU-minutes."]}}